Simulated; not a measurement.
{"material": "amorphous Sb₂₀Se₆₀Te₂₀", "nominal_atomic_percent": {"Sb": 20.0, "Se": 60.0, "Te": 20.0}, "how_its_cells_were_made": "A learned potential (a NEP) cooled 6 melts of about 100 atoms (starting temperature 1200 K) at 0.7 K/ps, under 0.3 GPa, and another, PET-MAD, annealed them. VASP, in r²SCAN+rVV10 without spin, then relaxed each glass's atoms and volume at 0 K. The melts were cooled under a load, which was chosen to bring six trial glasses near their measured densities. So fast a quench leaves more disorder than a real glass has, and the composition may really crystallise or unmix.", "cell": "Number 4 of 6. One cell's values scatter about the glass's.", "atoms_in_the_cell": {"Sb": 20, "Se": 60, "Te": 20}, "structure": {"method": "A learned potential's quench, last relaxed in r²SCAN+rVV10 by our DFT code.", "cubic_cell_side_angstrom": 14.625, "positions_angstrom": {"Sb": [[6.63, 10.0, 12.78], [12.52, 6.58, 3.92], [1.82, 4.42, 6.15], [1.31, 12.64, 2.24], [10.27, 11.38, 11.49], [5.4, 1.98, 11.68], [1.03, 11.23, 12.14], [7.86, 3.04, 14.6], [8.27, 6.97, 0.11], [12.62, 5.64, 9.45], [14.34, 1.25, 5.17], [8.96, 10.73, 1.31], [7.45, 13.79, 13.75], [0.42, 2.79, 10.41], [6.51, 7.79, 4.62], [10.78, 13.92, 3.42], [13.13, 0.09, 8.53], [4.57, 1.29, 0.91], [10.5, 4.61, 12.66], [2.99, 14.07, 5.12]], "Se": [[5.17, 5.07, 8.43], [1.13, 10.1, 2.5], [11.07, 0.98, 13.68], [10.26, 2.49, 9.96], [7.32, 8.39, 9.72], [12.37, 12.06, 2.41], [5.54, 10.02, 3.78], [3.67, 6.69, 3.15], [7.83, 0.13, 6.16], [0.32, 6.35, 2.93], [13.99, 3.92, 5.67], [0.65, 12.92, 4.82], [13.71, 0.63, 11.03], [5.24, 3.11, 7.0], [8.63, 8.55, 6.05], [2.9, 11.7, 14.04], [7.77, 12.21, 11.41], [13.98, 5.12, 0.27], [11.71, 13.21, 5.74], [13.09, 7.77, 6.21], [4.52, 11.4, 8.35], [2.03, 1.61, 4.04], [7.0, 0.75, 1.56], [13.65, 12.19, 8.88], [10.26, 9.62, 9.58], [9.7, 1.56, 5.72], [12.14, 8.69, 2.54], [12.48, 8.68, 12.68], [13.53, 0.8, 1.96], [9.04, 9.09, 13.11], [4.23, 11.7, 10.77], [13.88, 8.66, 10.81], [8.48, 8.46, 2.44], [10.63, 13.2, 9.39], [3.82, 4.37, 3.26], [1.0, 3.64, 1.11], [10.79, 6.15, 0.19], [7.91, 1.34, 12.21], [13.69, 10.15, 14.15], [1.47, 5.78, 8.39], [0.92, 0.84, 7.52], [10.09, 13.56, 14.4], [7.44, 4.9, 2.07], [3.85, 13.0, 2.89], [4.64, 6.52, 12.2], [10.53, 6.37, 10.76], [4.64, 7.92, 6.63], [5.14, 0.54, 9.33], [2.15, 2.58, 12.29], [8.19, 2.93, 8.93], [3.18, 4.58, 9.54], [13.62, 4.63, 11.59], [4.51, 14.61, 13.2], [6.5, 11.2, 0.52], [11.81, 3.33, 8.38], [7.91, 4.98, 12.6], [5.27, 7.8, 14.09], [9.54, 4.86, 3.22], [13.94, 9.9, 5.69], [5.31, 3.53, 14.31]], "Te": [[0.96, 7.18, 14.36], [3.02, 9.56, 0.77], [9.14, 4.08, 5.63], [7.57, 0.16, 8.75], [2.4, 13.47, 10.74], [8.33, 6.86, 7.9], [5.99, 3.94, 4.71], [4.83, 8.02, 10.09], [3.71, 10.08, 5.64], [1.54, 7.51, 11.72], [11.64, 2.26, 1.16], [1.78, 7.1, 4.92], [11.76, 10.54, 4.4], [0.72, 1.53, 14.39], [13.47, 12.59, 13.23], [6.94, 12.04, 7.67], [8.53, 12.16, 3.73], [1.63, 9.41, 8.29], [10.22, 11.36, 7.64], [1.46, 12.13, 8.13]]}}, "density": {"method": "The volume that VASP's r²SCAN+rVV10 gave after the learned potential's quench.", "known_error": "It was about 4% under the measured density in 32 chalcogenide glasses and films.", "g_per_cm3": 5.16}, "thermal_conductivity": {"method": "Calculated by the harmonic theory of Allen and Feldman, in r²SCAN+rVV10 without spin, by our plane-wave PAW DFT code. That relaxed the cell's atoms again at its volume, to 0.003 eV/Å, and found its force constants by perturbation theory, at 300 eV and Γ. They were interpolated to 4×4×4 wavevectors, with the long-ranged forces of the Born charges. A mode's diffusivity sums its couplings to the others by the heat flux, and we gave that sum's delta function a Gaussian's standard deviation of 0.32 meV, which is four spacings of the lower half of the modes. The modes have Bose–Einstein statistics, and the structure is frozen at every temperature. Anharmonicity, the long free paths of sound waves, any electrons' heat and a film's interfaces are left out.", "known_error": "It usually reads low, and it failed its check on changes. For about 35 chalcogenide glasses and films at room temperature, it gave a median of about 0.75 of the measured value, and 0.6 to 1.15 for eight in ten. Most bulk selenides read about 0.7, as did Ge₂Sb₂Te₅, the best-measured film, while one laboratory's films and two Te-rich glasses mostly read high. It followed the changes among bulk Ge–Ga–Se glasses, but among like tellurides it did worse than assuming none. Other temperatures are unchecked, and many such glasses soften or crystallise below 600 K.", "at_300_k_w_per_m_k": 0.15, "along_x_y_and_z_at_300_k_w_per_m_k": [0.139, 0.164, 0.146], "by_temperature_w_per_m_k": {"100 K": 0.138, "150 K": 0.145, "200 K": 0.147, "250 K": 0.149, "300 K": 0.15, "400 K": 0.15, "500 K": 0.151, "600 K": 0.151}}, "run_times": ["r²SCAN+rVV10 relaxation, perturbation theory with a field and Allen–Feldman sums in our DFT code (100 atoms): 1,058 s on 16 vCPUs (AMD EPYC)."]}